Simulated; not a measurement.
{"formula": "NSe2", "space_group": "P1", "property": "effective masses", "method": {"name": "r²SCAN+rVV10 without spin–orbit coupling or phonons, as the bare bands' conductivity masses, averaged over each edge's carriers at 300 K", "program": "The DFT code and BoltzTraP2 26.3.1", "known_error": "In our tests against HSE06 with spin–orbit coupling, r²SCAN's mean masses were 8% off for the electrons of 12 semiconductors and 13% off for the holes of nine, which were mostly too light."}, "notes": ["A carrier's mass is the harmonic mean over directions.", "The distance to the next band is the least at one k-point, among the states within 0.1 eV of the edge.", "Coordinates of k are in the reciprocal axes of the conventional cell.", "The remaining notes are on the crystal's structure and ground state.", "The gap in r²SCAN+rVV10 is typically 20 to 30% too narrow, by our tests."], "caution": "The crystal's structure or ground state is in some doubt; see the notes after the results.", "values": {"electron_mass_mₑ": 0.71, "electron_masses_by_direction_mₑ": {"at 6° from b": 0.4, "at 6° from a": 0.59, "normal to the ab plane": 41}, "electron_density_of_states_mass_mₑ": 1.8, "effective_density_of_conduction_states_at_300_K_per_cm3": 5.9e+19, "conduction_bottom_at": "zone-boundary point k = (0, 0, 0.5)", "distance_to_the_next_conduction_band_eV": 0.2, "hole_mass_mₑ": 0.82, "hole_masses_by_direction_mₑ": {"along b": 0.37, "at 17° from a": 1.4, "at 17° from the normal to the ab plane": 3.8}, "hole_density_of_states_mass_mₑ": 1.2, "effective_density_of_valence_states_at_300_K_per_cm3": 3.2e+19, "valence_top_at": "zone-boundary point k = (0, 0, 0.5)", "distance_to_the_next_valence_band_eV": 1.31}, "structure": {"cell": {"a": 4.513, "b": 5.789, "c": 7.069, "alpha": 68.32, "beta": 78.97, "gamma": 90.04}, "sites": [["N", "1a", 0, 0, 0], ["N", "1a", 0.2155, 0.1086, 0.9667], ["Se", "1a", 0.3373, 0.0648, 0.4414], ["Se", "1a", 0.5075, 0.734, 0.6882], ["Se", "1a", 0.6919, 0.4179, 0.2838], ["Se", "1a", 0.8654, 0.5264, 0.5298]], "relaxed_in": "r²SCAN+rVV10", "starting_structure": "a calculated one from the Open Quantum Materials Database"}, "ground_state": {"method": "r²SCAN+rVV10", "program": "dft", "energy_above_hull_meV_per_atom": 62, "magnetic_order": "none"}, "notes_on_the_results": {"notes": ["The remaining notes are on the crystal's structure and ground state.", "The crystal's relaxation moved far from the starting structure."]}, "run_times": {"this_property": ["r²SCAN+rVV10 single point with band energies, 5 runs (6 atoms, 60 k-points): from 9 s to 14 s (both of those: bands at 320 k-points) on 16 vCPUs (AMD EPYC), summing to 55 s.", "r²SCAN+rVV10 single point with band energies (6 atoms, 60 k-points, bands at 1 k-point): 9 s on 4 vCPUs (AMD EPYC).", "BoltzTraP2, band interpolation and Boltzmann transport (6 atoms, 3 bands, 712 irreducible k-points): 15 s on 4 vCPUs (Intel Xeon).", "Together these used 16 vCPU-minutes."]}}